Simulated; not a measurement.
{"material": "Ca2Pt2Cd", "structure_type": "space group Immm", "space_group": "Immm (71)", "method": "Plane-wave PAW DFT, on a perfect, fully ordered crystal. r²SCAN, PBEsol and RPBE each relaxed it at 0 K within its space group, and searched its primitive cell for a lower electronic or magnetic state. Each keeps its own lattice. The main method is r²SCAN, whose lattice and moments any further method takes, with no such search. Spin–orbit coupling is left out unless it's named. Each film or square line is a flawless single crystal at 295 K, with the bulk's bands, and with walls that are assumed to scatter every electron diffusely. Grain boundaries, liners, surface states and confinement are left out, so the narrowest widths only show that model's limit. It's solved in the relaxation-time approximation, in which each state takes the transport time of the nearest patch of the Fermi surface in the bulk's full Boltzmann solution for scattering by phonons. A mean is over 192 evenly spread orientations, as for long grains in series.", "lab_check": "This model passed its lab check on elemental metals' films. With diffuse faces the main method differed from 16 measured rises in resistivity of thin single-crystal films, of 6 elemental metals and nearly all from one laboratory, by 39% on average (12 too low), where our limit for passing is 50%, and gave about half of the one magnet's. It differed from 12 less certain values by a factor of 1.5 on average. An earlier study of this model missed a stricter limit on more films. Lines are unchecked. No compound has a firm check.", "conventional_cell_by_method": {"r²SCAN": {"a_A": 4.4431, "b_A": 5.879, "c_A": 8.5267}, "PBEsol": {"a_A": 4.4335, "b_A": 5.795, "c_A": 8.4614}, "RPBE": {"a_A": 4.5264, "b_A": 5.9998, "c_A": 8.7096}}, "primitive_cell_in_r²SCAN": {"vectors_A": [[-2.2215, 2.9395, 4.2634], [2.2215, -2.9395, 4.2634], [2.2215, 2.9395, -4.2634]], "fractional_sites": [["Ca", 0.2986, 0.2986, 0.0], ["Ca", 0.7014, 0.7014, 0.0], ["Pt", 0.2747, 0.0, 0.2747], ["Pt", 0.7253, 0.0, 0.7253], ["Cd", 0.0, 0.5, 0.5]]}, "largest_difference_from_a_fuller_solution_on_the_Cartesian_axes_at_5_to_20_nm_percent": {"r²SCAN": 2.2, "PBEsol": 1.8, "RPBE": 2.3, "r²SCAN with spin–orbit coupling": 1.8}, "widths_nm": [2, 3, 4, 5, 7, 10, 15, 20, 30, 50], "mean_resistivity_uohm_cm": {"r²SCAN": {"bulk": 11.0, "film": [45.4, 35.2, 29.7, 26.3, 22.2, 19.0, 16.3, 14.9, 13.6, 12.5], "line": [90.1, 64.1, 51.0, 43.1, 33.9, 26.9, 21.5, 18.7, 16.0, 13.9]}, "PBEsol": {"bulk": 10.8, "film": [44.3, 34.4, 29.1, 25.7, 21.7, 18.6, 16.0, 14.6, 13.3, 12.2], "line": [87.8, 62.5, 49.7, 42.0, 33.1, 26.3, 21.0, 18.3, 15.7, 13.6]}, "RPBE": {"bulk": 10.8, "film": [45.5, 35.2, 29.7, 26.3, 22.1, 18.9, 16.2, 14.8, 13.4, 12.2], "line": [91.4, 64.9, 51.5, 43.5, 34.1, 27.0, 21.5, 18.7, 15.9, 13.7]}, "r²SCAN with spin–orbit coupling": {"bulk": 12.6, "film": [50.1, 38.9, 33.0, 29.2, 24.8, 21.2, 18.3, 16.9, 15.4, 14.2], "line": [98.7, 70.4, 56.1, 47.5, 37.5, 29.9, 24.0, 21.0, 18.0, 15.7]}}, "least_and_most_of_the_orientations_tried_in_r²SCAN_uohm_cm": {"film": {"5 nm": [14.0, 34.8], "10 nm": [11.6, 23.9], "20 nm": [10.2, 18.6]}, "line": {"5 nm": [24.5, 54.1], "10 nm": [17.4, 33.1], "20 nm": [12.9, 22.6]}}, "by_top_face_in_r²SCAN_uohm_cm": {"(001), with the current along [100]": {"film": {"5 nm": 14.0, "10 nm": 11.6, "20 nm": 10.2}, "line": {"5 nm": 26.4, "10 nm": 17.4, "20 nm": 12.9}}, "(001), with the current at right angles to [100]": {"film": {"5 nm": 18.2, "10 nm": 14.8, "20 nm": 12.8}, "line": {"5 nm": 30.4, "10 nm": 20.8, "20 nm": 15.7}}, "(100), with the current along [010]": {"film": {"5 nm": 20.0, "10 nm": 15.7, "20 nm": 13.2}, "line": {"5 nm": 30.4, "10 nm": 20.8, "20 nm": 15.7}}, "(100), with the current at right angles to [010]": {"film": {"5 nm": 24.0, "10 nm": 19.4, "20 nm": 16.7}, "line": {"5 nm": 49.2, "10 nm": 31.2, "20 nm": 22.0}}, "(010), with the current along [100]": {"film": {"5 nm": 20.2, "10 nm": 14.4, "20 nm": 11.4}, "line": {"5 nm": 26.4, "10 nm": 17.4, "20 nm": 12.9}}, "(010), with the current at right angles to [100]": {"film": {"5 nm": 33.8, "10 nm": 23.9, "20 nm": 18.6}, "line": {"5 nm": 49.2, "10 nm": 31.2, "20 nm": 22.0}}, "(110), with the current along [1-11]": {"film": {"5 nm": 30.1, "10 nm": 21.1, "20 nm": 16.4}, "line": {"5 nm": 52.2, "10 nm": 31.8, "20 nm": 21.6}}, "(110), with the current at right angles to [1-11]": {"film": {"5 nm": 29.4, "10 nm": 20.5, "20 nm": 15.8}, "line": {"5 nm": 51.0, "10 nm": 30.9, "20 nm": 20.9}}, "(101), with the current along [11-1]": {"film": {"5 nm": 31.3, "10 nm": 22.0, "20 nm": 16.9}, "line": {"5 nm": 52.0, "10 nm": 31.7, "20 nm": 21.4}}, "(101), with the current at right angles to [11-1]": {"film": {"5 nm": 25.2, "10 nm": 18.5, "20 nm": 14.8}, "line": {"5 nm": 44.6, "10 nm": 27.6, "20 nm": 19.0}}, "(011), with the current along [100]": {"film": {"5 nm": 19.2, "10 nm": 13.9, "20 nm": 11.2}, "line": {"5 nm": 26.6, "10 nm": 17.6, "20 nm": 13.0}}, "(011), with the current at right angles to [100]": {"film": {"5 nm": 32.4, "10 nm": 23.1, "20 nm": 17.9}, "line": {"5 nm": 45.6, "10 nm": 29.4, "20 nm": 21.0}}, "(111), with the current along [1-10]": {"film": {"5 nm": 25.9, "10 nm": 18.0, "20 nm": 13.8}, "line": {"5 nm": 35.4, "10 nm": 22.7, "20 nm": 16.1}}, "(111), with the current at right angles to [1-10]": {"film": {"5 nm": 31.5, "10 nm": 22.8, "20 nm": 17.9}, "line": {"5 nm": 52.9, "10 nm": 32.6, "20 nm": 22.4}}}, "mean_resistivity_of_a_10_nm_line": {"range_across_methods_as_percent_of_their_mean": 13.0, "over_copper's_in_the_same_functional": {"r²SCAN": 3.32, "PBEsol": 3.28, "RPBE": 3.11, "r²SCAN with spin–orbit coupling": 3.68}}, "mean_resistivity_of_a_5_nm_line": {"range_across_methods_as_percent_of_their_mean": 12.0, "over_copper's_in_the_same_functional": {"r²SCAN": 2.97, "PBEsol": 2.92, "RPBE": 2.82, "r²SCAN with spin–orbit coupling": 3.27}}, "run_times": ["r²SCAN relaxation of the crystal, with a search for lower electronic states, in the DFT code (5 atoms): 1,036 s on 32 vCPUs (Intel Xeon).", "PBEsol relaxation of the crystal, with a search for lower electronic states, in the DFT code (5 atoms): 399 s on 32 vCPUs (Intel Xeon).", "RPBE relaxation of the crystal, with a search for lower electronic states, in the DFT code (5 atoms): 829 s on 32 vCPUs (Intel Xeon).", "r²SCAN phonons and phonon-limited resistivity, in the DFT code (5 atoms): 198 s on one H100.", "PBEsol phonons and phonon-limited resistivity, in the DFT code (5 atoms): 1,036 s on 32 vCPUs (Intel Xeon).", "RPBE phonons and phonon-limited resistivity, in the DFT code (5 atoms): 111 s on one H100.", "r²SCAN with spin–orbit coupling phonons and phonon-limited resistivity, in the DFT code (5 atoms): 26,600 s on 32 vCPUs (AMD EPYC)."]}